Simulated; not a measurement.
{"formula": "Y4InAlO", "space_group": "Cmcm", "property": "plasma frequency and Fermi velocity", "method": {"name": "r²SCAN", "program": "The DFT code and BoltzTraP2 26.3.1", "known_error": "In our tests on 28 metals, its plasma frequencies missed the measured ones by 13% in the median and were mostly too high, most of all in the magnets Fe and FeSn, at 1.7 and 2.6 times the measured."}, "notes": ["BoltzTraP2 interpolated the bands from 707 irreducible k-points. The sums over the Fermi surface are at 300 K, without spin–orbit coupling. The plasma frequency is Drude's, unscreened. All electrons are taken to have one mean free path λ, which isn't calculated. Correlations that make electrons heavier are left out."], "caution": "Some of these results are doubtful; see the notes after them.", "structure": {"cell": {"a": 6.514, "b": 16.293, "c": 6.514}, "sites": [["Y", "4c", 0, 0.0771, 0.25], ["Y", "4c", 0, 0.4167, 0.25], ["Y", "8d", 0.25, 0.25, 0], ["In", "4c", 0, 0.6108, 0.25], ["Al", "4c", 0, 0.8848, 0.25], ["O", "4c", 0, 0.2552, 0.25]], "relaxed_in": "r²SCAN", "starting_structure": "a calculated one from the Alexandria database"}, "values": {"plasma_frequency_eV": 1.4, "rms_fermi_velocity_1e5_m_per_s": 3.0, "resistivity_times_mean_free_path_1e-16_ohm_m2": 81.4, "lowest_plasma_frequency_eV": 1.27, "highest_plasma_frequency_eV": 1.59, "resistivity_times_mean_free_path_along_best_axis_1e-16_ohm_m2": 67.5, "resistivity_times_mean_free_path_along_worst_axis_1e-16_ohm_m2": 92.7}, "ground_state": {"method": "r²SCAN", "program": "dft", "energy_above_hull_meV_per_atom": 75, "magnetic_order": "none"}, "notes_on_the_results": {"notes": ["The plasma frequency is 1.59 eV along b, 1.31 along a and 1.27 along c, with a root mean square of 1.40. On their own k-mesh, these sums have 0.20 states per eV and atom at the Fermi level.", "The resistivity times λ is 67.5 × 10⁻¹⁶ Ω m² along b, 88.8 along a and 92.7 along c, with a harmonic mean of 81.4.", "In this method it has few carriers, whose number rests on a slight overlap of the bands, so these figures are only rough."]}, "run_times": {"this_property": ["r²SCAN single point with band energies, 7 runs (14 atoms, 144 k-points): from 8 s (bands at 42 k-points) to 35 s (bands at 320 k-points) on 16 vCPUs, summing to 2.4 min.", "BoltzTraP2, band interpolation and Boltzmann transport, 4 runs (14 atoms, 7 bands): from 3 s (42 irreducible k-points) to 5 s (707 irreducible k-points) on 4 vCPUs (AMD EPYC), summing to 16 s.", "Together these used 40 vCPU-minutes."]}}